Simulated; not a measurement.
{"formula": "Mn2Au", "space_group": "I4/mmm", "property": "surface energy and work function", "of": {"face": "(1 1 0)", "termination": "Mn2Au, with Mn2Au at 2.35 Å beneath it as cut"}, "method": {"name": "r²SCAN on a slab", "program": "dft", "known_error": "In our r²SCAN tests on four faces of Fe and Ni, work functions were 0.25 to 1.0 eV too low, and Fe's mean surface energy matched measurement; other magnets' are untested."}, "notes": ["The slab was started in the crystal's magnetic order, and no other was tried at the face.", "The surface stress is rough: in our test on one face of a metal, it went from 0.8 to 1.9 N/m with the mesh and the thickness.", "The moments are sizes, for each element's outermost atoms, however deep those lie. Each is within a sphere whose radius is about 0.4 of its atom's shortest bond, so a change in that bond at the face changes the value by that alone.", "The cut breaks 20.1 Mn–Au (2.75 Å) and 10.0 Mn–Mn (2.73 Å) bonds per nm², for the two new faces together.", "The slab is bare and stoichiometric. A learned potential (PET-OMat) chose its cut and starting positions, from which r²SCAN relaxed it. A reconstruction may have been missed, and no other thickness was tried.", "The values leave out spin–orbit coupling.", "The remaining notes are on the crystal's structure and ground state.", "r²SCAN can give a metal moments that are too large, or that the real one lacks, and can choose the wrong order.", "r²SCAN's large moments on Mn made several metals' volumes over 5% too large in our tests."], "structure": {"cell": {"a": 3.324, "c": 8.479}, "sites": [["Mn", "4e", 0, 0, 0.3316], ["Au", "2a", 0, 0, 0]], "relaxed_in": "r²SCAN", "starting_structure": "a measured one from the Crystallography Open Database", "slab": {"atoms": 15, "thickness_A": 11.8, "surface_cell": {"a": 4.85, "b": 4.85, "gamma": 122.0}}}, "values": {"surface_energy_J_per_m2": 1.4, "work_function_eV": 4.59, "tensile_surface_stress_averaged_over_directions_N_per_m": 1.1, "outer_atoms_move_out_from_slab_middle_A": {"Mn": 0.0, "Au": -0.02}, "moment_within_spheres_of_topmost_atoms_μB": {"Mn": 4.15}, "their_moment_within_spheres_in_the_crystal_μB": {"Mn": 3.99}}, "ground_state": {"method": "r²SCAN", "program": "dft", "energy_above_hull_meV_per_atom": 0, "magnetic_order": "antiferromagnetic"}, "run_times": {"this_property": ["The learned potential PET-OMat, first guess at the structure, which DFT may not use (3 atoms): 10 s on 4 vCPUs (AMD EPYC).", "The learned potential PET-OMat, screening and relaxations of candidate slabs, 3 runs (at most 96 atoms): from 31 s (1 face) to 1.9 min (12 faces) on 16 vCPUs (AMD EPYC), summing to 2.9 min.", "r²SCAN relaxation in a fixed cell, 4 runs (spin-polarised, cell with vacuum): from 18 s (12 atoms, 121 k-points, 5 steps) to 72 s (24 atoms, 66 k-points, 4 steps) on 16 vCPUs (AMD EPYC), summing to 3.0 min.", "r²SCAN single point, 5 runs (spin-polarised): from 20 s (12 atoms, 289 k-points, cell with vacuum) to 87 s (24 atoms, 153 k-points, cell with vacuum) on 16 vCPUs (AMD EPYC), summing to 4.9 min.", "r²SCAN single point, 3 runs (3 atoms, spin-polarised): from 67 s (4,032 k-points) to 94 s (6,069 k-points) on 4 vCPUs (AMD EPYC), summing to 4.0 min.", "Together these used 3.2 vCPU-hours.", "These runs were for 4 cuts of its faces together."]}}